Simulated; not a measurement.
{"formula": "Ba4Ru3O10", "space_group": "Cmce", "property": "relaxed structure and ground state", "method": {"name": "rVV10", "program": "VASP 6.6.1", "in_general": "The crystal is relaxed with density functional theory in VASP, a plane-wave PAW code, using rVV10, a nonlocal van der Waals functional, with spin. DFT starts from a learned potential's guess (PET-MAD or PET-OMat) where that lies near the starting structure, and from the starting structure too where the guess goes far. A few collinear magnetic orders are tried wherever a moment survives, and the relaxation keeps the starting symmetry unless such an order lowers it. All this is at 0 K, for perfectly ordered crystals, without zero-point energy, spin–orbit coupling or a Hubbard U. VASP gives the energies, forces and stresses, and our own optimiser moves the atoms and the cell, with the stress corrected for the finite cutoff."}, "structure": {"cell": {"a": 5.83, "b": 13.383, "c": 13.226}, "sites": [["Ba", "8f", 0, 0.036, 0.3615], ["Ba", "8f", 0, 0.2382, 0.1116], ["Ru", "4a", 0, 0, 0], ["Ru", "8f", 0, 0.1251, 0.85], ["O", "8e", 0.25, 0.3771, 0.25], ["O", "8f", 0, 0.0351, 0.1535], ["O", "8f", 0, 0.2291, 0.352], ["O", "16g", 0.2307, 0.1118, 0.965]], "relaxed_in": "rVV10", "starting_structure": "a calculated one from the Materials Project", "before_relaxation": {"space_group": "Cmce", "cell": {"a": 5.823, "b": 13.325, "c": 13.107}, "sites": [["Ba", "8f", 0, 0.0352, 0.3616], ["Ba", "8f", 0, 0.2403, 0.1118], ["Ru", "4a", 0, 0, 0], ["Ru", "8f", 0, 0.1233, 0.8515], ["O", "8e", 0.25, 0.3796, 0.25], ["O", "8f", 0, 0.034, 0.1518], ["O", "8f", 0, 0.2334, 0.353], ["O", "16g", 0.2308, 0.1099, 0.9651]]}}, "values": {"volume_Å3_per_atom": 15.17, "density_g_per_cm3": 6.52, "formation_energy_eV_per_atom": -2.147, "band_gap_eV": 0.16, "least_direct_gap_eV": 0.21, "magnetic_order": "antiferromagnetic", "net_spin_moment_μB_per_formula_unit": 0.0, "largest_atomic_spin_moment_μB": 0.86}, "notes_on_the_results": {"notes": ["Relaxed Ba₄Ru₃O₁₀: space group Cmce, 34 atoms in the primitive cell, 15.17 Å³ per atom, 6.52 g/cm³", "Neighbours: Ba1 has 10 O at 2.59 to 2.97 Å. Ba2 has 10 O at 2.74 to 3.18 Å [1 more O at 3.46 Å]. Ru1 has 6 O (4 at 2.06 and 2 at 2.08 Å) and 2 Ru at 2.60 Å [RuO₆ octahedron, angles 81 to 99°]. Ru2 has 6 O at 1.95 to 2.14 Å and 1 Ru at 2.60 Å [RuO₆ octahedron, angles 83 to 96°]. O1 has 2 Ru at 1.97 Å (178° apart) and 4 Ba (2 at 2.97 and 2 at 2.99 Å). O2 and O4 have 2 Ru at 2.04 to 2.14 Å (76 to 78° apart) and 4 Ba at 2.74 to 2.96 Å. O3 has 1 Ru at 1.95 Å and 4 Ba (1 at 2.59, 2 at 2.96 and 1 at 3.18 Å). The shortest Ba–Ru distance is 3.48 Å and Ba–Ba 3.79 Å.", "Formation energy: −2.147 eV per atom, from bcc Ba (space group Im-3m), hcp Ru (space group P6_3/mmc) and O₂ molecules.", "Magnetism: antiferromagnetic, with no net moment. Spins are opposed in all of the Ru2–Ru2 pairs at 3.94 Å and in all at 5.19 Å. The spins form alternating (001) layers, 2.6 to 4.0 Å apart. The pairs that O bridges at over 140° are Ru–O–Ru at 3.94 Å (178°), all opposed. The moments within atomic spheres, whose radii are about 0.4 of each atom's shortest bond and so grow with it, are Ru2 ±0.86, O2 ±0.04, O3 ±0.13, O4 ±0.06 μB.", "This is the lowest state found from 19 collinear starts. On the structure relaxed from parallel spins, rougher runs with fewer k-points give the states these energies in meV per magnetic atom, by the share of pairs that are opposed: this order (all of Ru2–Ru2 at 3.93 Å and all at 5.97 Å), −16.5; all of Ru1–Ru2 at 2.58 Å, none of Ru2–Ru2 at 3.93 Å and none at 5.97 Å, 0; half of Ru1–Ru2 at 2.58 Å, none of Ru2–Ru2 at 3.93 Å and none at 5.97 Å, +2.5. With each relaxed and with the full k-points, this state lies 31 meV per magnetic atom below the state that parallel spins led to. Some spins of a parallel start turned over by themselves, so there is no relaxed parallel state to compare with. The list leaves out further states, from +4.5 up. The atoms that count as magnetic here are 2/3 of the Ru.", "Band gap (rVV10): 0.16 eV, indirect, from a point near k = (0.33, 1, 0) to the zone-boundary point k = (0.5, 0.5, 0). At their nearest, the two edges' k-points lie 0.30 Å⁻¹ apart. The least direct gap is 0.21 eV, at a point near k = (0.4, 1, 0). Here k is in the reciprocal axes of the conventional cell."]}, "run_times": {"this_calculation": ["The learned potential PET-MAD, first guess at the structure, which DFT may not use (34 atoms): 12 s on 4 vCPUs (AMD EPYC).", "VASP, rVV10 single point, 22 runs: from 3.2 min (34 atoms, 24 k-points, light settings) to 26 min (68 atoms, 12 k-points, spin-polarised, light settings) on 32 vCPUs, summing to 4.0 h.", "The learned potential PET-OMat, finite-difference Hessian to precondition DFT's relaxation, 7 runs: from 12 s to 25 s (both of those: 34 atoms) on 4 vCPUs, summing to 2.1 min.", "VASP, rVV10 relaxation, 7 runs (spin-polarised): from 23 min (34 atoms, 50 k-points, 3 steps) to 3.2 h (34 atoms, 48 k-points, 15 steps) on 32 vCPUs, summing to 11 h.", "VASP, rVV10 single point with band energies (34 atoms, 48 k-points, bands at 117 k-points, spin-polarised): 50 min on 32 vCPUs (AMD EPYC).", "Together these used 495 vCPU-hours."]}}